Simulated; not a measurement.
{"formula": "CsLa2CuSe4", "space_group": "Cmcm", "property": "phonon spectrum", "method": {"name": "harmonic phonons by finite displacements in r²SCAN+rVV10", "program": "The DFT code for the forces and phonopy 4.13 for the interpolation, with our own scripts for the force constants and sums", "known_error": "In our tests of r²SCAN on insulators without moments, the highest optical frequency at Γ, without any longitudinal shift, was typically 1.3% from the measured one (91 crystals) and the entropy at 298 K 1.2% (62), with nine in ten within about 6 and 4%, but one soft polar mode was 30% too low."}, "notes": ["The force constants are from frozen waves at 6 distinct wavevectors, on a superlattice that is at least 8 Å across.", "The LO–TO splitting is from Born charges and ε∞ found by perturbation theory with r²SCAN.", "The optical frequencies at Γ are without the shift of the longitudinal modes.", "On a superlattice under 10 Å across the displacements may be off by 5% or more, since it has few of the long waves on which they rest.", "The sums over the modes are given whether or not the crystal survives to each temperature, and leave out anharmonicity and thermal expansion.", "An instability between the calculated wavevectors could be missed, as could a weak one to a uniform strain.", "The Debye temperature is that of a Debye spectrum with the same mean frequency, and can lie far from the usual one, which rests on the sound waves.", "The dispersion's lines are in the reciprocal axes of the conventional cell, and run from Γ up to the wave that doubles the primitive cell. A point with * is interpolated, which is least sure for the lowest branches, and can make a real mode imaginary. At ζ = 0 the longitudinal modes have their shift for that direction. On a superlattice under 10 Å across, a low mode with * can be off by half or more, as one was in our test of HfVGe.", "Wavevectors q are in the reciprocal axes of the conventional cell. After ≡ comes the shortest equivalent one.", "The remaining notes are on the crystal's structure and ground state.", "r²SCAN+rVV10 puts Cu's and Ag's filled d levels too high, so such a compound's gap is typically 0.6 to 1.1 eV too narrow, and can close."], "structure": {"cell": {"a": 4.308, "b": 15.065, "c": 14.751}, "sites": [["Cs", "4c", 0, 0.104, 0.25], ["La", "8f", 0, 0.3652, 0.0601], ["Cu", "4c", 0, 0.834, 0.25], ["Se", "4a", 0, 0, 0], ["Se", "4c", 0, 0.4201, 0.25], ["Se", "8f", 0, 0.2599, 0.6133]], "relaxed_in": "r²SCAN+rVV10", "starting_structure": "a measured one from the Crystallography Open Database"}, "values": {"has_imaginary_modes": false, "highest_frequency_cm-1": 219, "optical_frequencies_at_gamma_cm-1": [34, 39, 43, 53, 58, 60, 64, 68, 68, 70, 71, 72, 72, 76, 78, 83, 87, 97, 107, 109, 110, 111, 116, 121, 121, 136, 137, 137, 139, 144, 144, 145, 146, 148, 151, 157, 167, 168, 168, 173, 179, 179, 196, 203, 204], "highest_longitudinal_frequency_at_gamma_cm-1": 219, "frequencies_at_zone_boundary_cm-1": {"q = (0, 0, 1/2)": [21, 21, 22, 22, 41, 41, 55, 55, 59, 59, 68, 68, 69, 69, 74, 74, 75, 75, 91, 91, 97, 97, 111, 111, 116, 116, 121, 121, 136, 136, 138, 138, 145, 145, 146, 146, 150, 150, 162, 162, 172, 172, 179, 179, 195, 195, 214, 214], "q = (1, 0, 0) ≡ (0, 1, 0)": [30, 46, 48, 48, 49, 52, 53, 54, 55, 55, 55, 60, 61, 68, 68, 71, 73, 74, 91, 91, 97, 97, 102, 111, 114, 115, 121, 121, 135, 136, 137, 138, 145, 146, 147, 151, 153, 154, 161, 163, 168, 177, 179, 181, 187, 199, 207, 208], "q = (1, 0, 1/2) ≡ (0, 1, 1/2)": [36, 36, 48, 48, 49, 49, 54, 54, 57, 57, 57, 57, 66, 66, 71, 71, 79, 79, 84, 84, 97, 97, 100, 100, 119, 119, 121, 121, 135, 135, 138, 138, 146, 146, 149, 149, 154, 154, 165, 165, 171, 171, 178, 178, 195, 195, 207, 207], "q = (1/2, 1/2, 0)": [54, 56, 56, 60, 61, 61, 62, 65, 68, 69, 74, 78, 78, 79, 83, 83, 85, 88, 94, 101, 102, 105, 107, 110, 110, 118, 130, 132, 136, 138, 142, 144, 146, 146, 150, 151, 153, 157, 157, 162, 167, 173, 174, 175, 180, 181, 191, 193], "q = (1/2, 1/2, 1/2)": [55, 55, 57, 57, 61, 61, 62, 62, 71, 71, 75, 75, 80, 80, 84, 84, 89, 89, 93, 93, 99, 99, 111, 111, 115, 115, 131, 131, 136, 136, 144, 144, 147, 147, 150, 150, 156, 156, 159, 159, 166, 166, 178, 178, 181, 181, 192, 192]}, "dispersion_cm-1": {"(ζ, 0, 0)": {"ζ = 0": [0, 0, 0, 34, 39, 43, 53, 58, 60, 64, 68, 68, 70, 71, 72, 72, 76, 78, 83, 87, 97, 107, 109, 110, 111, 116, 121, 124, 137, 137, 139, 144, 144, 145, 146, 148, 151, 157, 167, 168, 168, 173, 179, 179, 195, 196, 203, 204], "ζ = 1/2*": [56, 56, 58, 60, 61, 62, 62, 64, 65, 66, 75, 76, 80, 81, 81, 84, 85, 88, 93, 99, 102, 105, 107, 111, 114, 116, 130, 131, 137, 138, 142, 143, 146, 147, 150, 151, 153, 156, 158, 162, 165, 175, 175, 175, 180, 181, 190, 194], "ζ = 1": [30, 46, 48, 48, 49, 52, 53, 54, 55, 55, 55, 60, 61, 68, 68, 71, 73, 74, 91, 91, 97, 97, 102, 111, 114, 115, 121, 121, 135, 136, 137, 138, 145, 146, 147, 151, 153, 154, 161, 163, 168, 177, 179, 181, 187, 199, 207, 208]}, "(0, ζ, 0)": {"ζ = 0": [0, 0, 0, 34, 39, 43, 53, 58, 60, 64, 68, 68, 70, 72, 72, 72, 76, 78, 85, 87, 97, 107, 109, 110, 115, 116, 121, 121, 136, 137, 137, 139, 144, 144, 145, 148, 151, 157, 161, 168, 168, 173, 179, 179, 196, 196, 204, 209], "ζ = 1/2*": [20, 27, 37, 40, 45, 46, 47, 56, 58, 61, 63, 65, 68, 69, 70, 70, 73, 83, 86, 89, 96, 102, 108, 110, 113, 116, 121, 121, 135, 136, 137, 139, 145, 146, 146, 151, 153, 154, 158, 165, 168, 177, 179, 182, 191, 198, 205, 208], "ζ = 1": [30, 46, 48, 48, 49, 52, 53, 54, 55, 55, 55, 60, 61, 68, 68, 71, 73, 74, 91, 91, 97, 97, 102, 111, 114, 115, 121, 121, 135, 136, 137, 138, 145, 146, 147, 151, 153, 154, 161, 163, 168, 177, 179, 181, 187, 199, 207, 208]}, "(0, 0, ζ)": {"ζ = 0": [0, 0, 0, 35, 39, 43, 53, 58, 60, 64, 68, 70, 71, 71, 72, 72, 76, 78, 83, 87, 97, 107, 110, 111, 112, 116, 121, 121, 136, 137, 137, 139, 144, 144, 145, 146, 151, 151, 157, 167, 168, 173, 179, 179, 193, 203, 204, 219], "ζ = 1/4*": [10, 11, 21, 31, 32, 49, 55, 56, 59, 62, 68, 68, 69, 71, 73, 73, 75, 78, 88, 88, 95, 105, 108, 113, 113, 116, 121, 121, 136, 136, 137, 138, 144, 145, 145, 146, 150, 151, 159, 165, 170, 173, 179, 179, 193, 199, 209, 218], "ζ = 1/2": [21, 21, 22, 22, 41, 41, 55, 55, 59, 59, 68, 68, 69, 69, 74, 74, 75, 75, 91, 91, 97, 97, 111, 111, 116, 116, 121, 121, 136, 136, 138, 138, 145, 145, 146, 146, 150, 150, 162, 162, 172, 172, 179, 179, 195, 195, 214, 214]}}, "density_of_states": {"bin_width_cm-1": 20, "percent_of_modes": [0, 2, 12, 17, 14, 10, 9, 19, 10, 6, 2]}, "mean_frequency_cm-1": 114, "mean_frequency_by_element_cm-1": {"Cs": 67, "La": 110, "Cu": 105, "Se": 130}, "debye_temperature_of_the_mean_frequency_K": 219, "widest_gap_cm-1": 0, "zero_point_energy_meV_per_atom": 21.2, "vibrational_free_energy_meV_per_atom": {"50 K": 20, "100 K": 14, "200 K": -13, "298 K": -52, "600 K": -215, "1000 K": -491}, "vibrational_entropy_J_per_K_mol_atoms": {"50 K": 6.8, "100 K": 17.9, "200 K": 33.0, "298 K": 42.6, "600 K": 59.7, "1000 K": 72.4}, "isochoric_heat_capacity_J_per_K_mol_atoms": {"50 K": 11.8, "100 K": 19.7, "200 K": 23.4, "298 K": 24.2, "600 K": 24.8, "1000 K": 24.9}, "isochoric_specific_heat_at_298_K_J_per_g_K": 0.245, "mean_on_site_force_constant_N_per_m": {"Cs": 38, "La": 115, "Cu": 47, "Se": 88}, "rms_displacement_along_one_axis_at_298_K_Å": {"Cs": 0.125, "La": 0.093, "Cu": 0.129, "Se": 0.104}, "rms_displacement_along_one_axis_at_0_K_Å": {"Cs": 0.045, "La": 0.037, "Cu": 0.054, "Se": 0.045}, "rms_displacement_by_axis_at_298_K_Å": {"Cs": {"a": 0.119, "b": 0.116, "c": 0.137}, "La": {"a": 0.086, "b": 0.095, "c": 0.097}, "Cu": {"a": 0.143, "b": 0.128, "c": 0.114}, "Se": {"a": 0.095, "b": 0.105, "c": 0.11}}}, "ground_state": {"method": "r²SCAN+rVV10", "program": "dft", "energy_above_hull_meV_per_atom": 0, "magnetic_order": "none"}, "notes_on_the_results": {"notes": ["The zone's boundary is listed only where a wave doubles the cell. The softest mode there has 41% of its kinetic energy on Se, 37% on La and 14% on Cs, and moves the atoms mostly along b.", "The spectrum has no gap wider than 6 cm⁻¹."]}, "run_times": {"this_property": ["r²SCAN+rVV10 single point, 71 runs: from 21 s (16 atoms, 64 k-points) to 65 s (32 atoms, 32 k-points) on 16 vCPUs (AMD EPYC), summing to 49 min.", "r²SCAN DFPT permittivity and Born charges with their ground state (16 atoms, 80 k-points, further k-points of its own for the field's response): 71 s on 16 vCPUs (AMD EPYC).", "phonopy, phonon spectrum and thermal properties from given force constants (16 atoms): 4 s on 4 vCPUs (AMD EPYC).", "phonopy, phonon density of states from given force constants (16 atoms): 3 s on 4 vCPUs (AMD EPYC).", "phonopy, phonon dispersion from given force constants (16 atoms): 2 s on 4 vCPUs (AMD EPYC).", "Together these used 13 vCPU-hours."]}}